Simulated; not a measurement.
{"formula": "Zr2Pd3Cu4", "space_group": "C2/m", "property": "relaxed structure and formation energy", "method": {"name": "r²SCAN", "program": "dft", "known_error": "On alloys and other crystals with few anions or none in our tests, it missed measured formation enthalpies by 0.05 eV per atom and volumes by 1.5% on average. Its competing phases and elements may have used any of our builds. Put on one zero, their energies agreed within 0.13 meV per atom in nine of ten, but about one magnetic run in fifty ended in another state."}, "notes": ["A learned potential took the relaxation's first steps, and DFT finished it. No distortion of lower symmetry was looked for, except any that an order of spins or orbitals brings, so the crystal may be unstable against one.", "The hull is built from a list of measured and predicted phases of these elements, in the same method. Most of those were relaxed by a learned potential and then loosely by DFT, which in a few left the potential's cell as it was.", "In our tests the cohesive energies of 22 transition metals missed by 0.4 eV per atom on average, and a compound carries its elements' errors in proportion.", "The states at the Fermi level are averaged over about 0.1 eV.", "A label such as Pd1 counts that element's sites, in the structure's order.", "The formation energy is relative to ω-Zr (lower in r²SCAN than its usual form), fcc Pd (ferromagnetic in r²SCAN, unlike the real metal; the moments lower that metal by about 10 meV per Pd atom) and fcc Cu.", "Our list of phases has no other structure of this formula, so none was compared."], "structure": {"cell": {"a": 8.837, "b": 3.859, "c": 8.331, "beta": 109.72}, "sites": [["Zr", "4i", 0.3314, 0, 0.7733], ["Pd", "2a", 0, 0, 0], ["Pd", "4i", 0.3355, 0, 0.436], ["Cu", "4i", 0.0016, 0, 0.6637], ["Cu", "4i", 0.3345, 0, 0.1082]], "relaxed_in": "r²SCAN", "before_relaxation": {"source": "a calculated one from the Alexandria database", "space_group": "C2/m", "cell": {"a": 8.936, "b": 3.897, "c": 8.42, "beta": 109.62}, "sites": [["Zr", "4i", 0.3309, 0, 0.773], ["Pd", "2a", 0, 0, 0], ["Pd", "4i", 0.3353, 0, 0.4367], ["Cu", "4i", 0.0013, 0, 0.664], ["Cu", "4i", 0.3343, 0, 0.1088]]}}, "values": {"formation_energy_eV_per_atom": -0.391, "energy_above_hull_meV_per_atom": 102, "cohesive_energy_eV_per_atom": 4.75, "band_gap_eV": 0.0, "states_at_fermi_level_per_eV_per_atom": 0.38, "unenhanced_sommerfeld_coefficient_mJ_per_K2_per_mol_of_atoms": 0.9, "density_g_per_cm3": 9.39, "volume_Å3_per_atom": 14.86, "magnetic_order": "none", "dimensions_of_bonding": 3, "is_polar": false, "nearest_neighbours_Å": {"Zr–Pd": 2.68, "Pd–Cu": 2.7, "Cu–Cu": 2.72}, "neighbours": {"Zr": "5 Pd (2 at 2.68, 2 at 2.76 and 1 at 2.82 Å) and 7 Cu (1 at 2.74, 4 at 2.78 and 2 at 2.80 Å) [cuboctahedron]", "Pd1": "8 Cu (4 at 2.75, 2 at 2.78 and 2 at 2.81 Å) and 4 Zr at 2.76 Å [cuboctahedron]", "Pd2": "3 Zr (2 at 2.68 and 1 at 2.82 Å), 6 Cu at 2.70 to 2.81 Å and 3 Pd (1 at 2.74 and 2 at 2.87 Å) [cuboctahedron]", "Cu1": "6 Pd (2 at 2.70, 2 at 2.76 and 2 at 2.81 Å), 3 Cu (1 at 2.72 and 2 at 2.75 Å) and 3 Zr (1 at 2.74 and 2 at 2.78 Å) [cuboctahedron]", "Cu2": "4 Cu (2 at 2.72 and 2 at 2.75 Å), 4 Pd (1 at 2.73, 2 at 2.75 and 1 at 2.78 Å) and 4 Zr (2 at 2.78 and 2 at 2.80 Å) [cuboctahedron]"}, "shortest_distances_of_other_pairs_Å": {"Zr–Zr": 3.86}, "lowest_mixture_of_other_formulas": [{"formula": "ZrPdCu4", "space_group": "F-43m", "share_of_atoms": 0.667, "formation_energy_eV_per_atom": -0.342, "structure_is_from": "OQMD"}, {"formula": "Zr7Pd10", "space_group": "Cmce", "share_of_atoms": 0.172, "formation_energy_eV_per_atom": -0.75, "structure_is_by_analogy": true}, {"formula": "ZrPd3", "space_group": "P6_3/mmc", "share_of_atoms": 0.162, "formation_energy_eV_per_atom": -0.847, "structure_is_from": "the Materials Project"}], "energy_above_that_mixture_meV_per_atom": 102}, "notes_on_the_results": {"notes": ["No lower state came from starting with parallel or opposed spins."]}, "run_times": {"relaxation_and_ground_state": ["The learned potential PET-MAD, first guess at the structure, which DFT may not use (9 atoms): 11 s on 4 vCPUs (Intel Xeon).", "r²SCAN single point, 9 runs (9 atoms): from 13 s (240 k-points, light settings) to 33 s (240 k-points, spin-polarised, light settings) on 4 vCPUs (Intel Xeon), summing to 3.2 min.", "r²SCAN single point, 5 runs: from 13 s (9 atoms, 675 k-points) to 32 s (18 atoms, 120 k-points, spin-polarised, light settings) on 16 vCPUs, summing to 97 s.", "r²SCAN relaxation (9 atoms, 288 k-points, 5 steps): 13 s on 16 vCPUs (Intel Xeon).", "r²SCAN single point with band energies (9 atoms, 320 k-points, bands at 482 k-points): 22 s on 16 vCPUs (Intel Xeon).", "Together these used 49 vCPU-minutes."]}}